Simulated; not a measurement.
{"formula": "CuCoGaO4", "space_group": "Imma", "property": "refractive index and optical absorption", "method": {"name": "r²SCAN+U by independent particles, moved to HSE06's gap, without excitons, local fields, phonons or spin–orbit coupling", "program": "dft", "known_error": "We have no test on magnets, and in our tests on 54 other crystals with direct gaps over 1.2 eV, it missed the refractive index measured below the gap by 3% on average."}, "notes": ["HSE06 can hold up moments and open a false gap in a compound that is really a metal, as many with one d electron or a mixed valence are.", "The onsets share the error of HSE06's gap. In our tests on 44 magnetic insulators of 3d metals, HSE06 missed the measured gap, mostly an edge of absorption, by 0.7 eV on average, and was usually too wide.", "The remaining notes are on the crystal's structure and ground state.", "r²SCAN binds monovalent Cu in oxides too weakly against divalent Cu and the metal, by about 0.1 eV for each Cu atom in our test against measurement. So it makes Cu₂O unstable against CuO and Cu, though the real one is stable.", "r²SCAN+U can choose the wrong magnetic order, or give one to a crystal that really has none."], "caution": "Some of these results are doubtful; see the notes after them.", "structure": {"cell": {"a": 5.872, "b": 5.873, "c": 8.314}, "sites": [["Cu", "4c", 0.25, 0.25, 0.25], ["Co", "4e", 0, 0.25, 0.6246], ["Ga", "4a", 0, 0, 0], ["O", "8h", 0, 0.0199, 0.2381], ["O", "8i", 0.2257, 0.25, 0.0102]], "relaxed_in": "r²SCAN+U (U = 2.3 eV on Co)", "starting_structure": "a calculated one from the Alexandria database"}, "values": {"refractive_index_at_long_wavelengths": 2.57, "electronic_permittivity": 6.58, "refractive_index_at_589_nm": 3.76, "refractive_index_at_589_nm_by_polarisation": {"along a": 3.43, "along b": 3.27, "along c": 4.49}, "birefringence_at_long_wavelengths": 0.192, "birefringence_at_589_nm": 1.224, "abbe_number": null, "onset_of_direct_absorption_at_1_per_μm_eV": 1.88, "onset_above_band_gap_eV": 0.27, "onset_of_direct_absorption_at_10_per_μm_eV": 2.09, "direct_absorption_at_589_nm_per_μm": 12, "efficiency_of_an_ideal_solar_cell_0.5_μm_thick_by_direct_absorption_percent": 21.7}, "ground_state": {"method": "r²SCAN+U", "program": "dft", "energy_above_hull_meV_per_atom": 27, "magnetic_order": "antiferromagnetic"}, "notes_on_the_results": {"notes": ["Every transition is moved up by 1.05 eV, which makes the least direct gap 1.64 eV, as in HSE06. The band gap in HSE06 is 1.61 eV, and without phonons nothing is absorbed between the two.", "The transition across r²SCAN+U's least direct gap is forbidden or nearly so: its Kane energy 2|p|²/m is under 0.01 eV. The first transition at that point whose mean Kane energy is 1 eV or more lies 2.83 eV higher.", "Some polarisation reaches 1 per μm at 1.87 eV, and at 1.97 eV all of them do, a spread of 0.10 eV. By axis, it is first reached at 1.97 eV along a, 1.92 eV along b and 1.87 eV along c.", "Up to 9 eV, the mean ε₂, smoothed by 0.1 eV, has peaks of 9.1 at 2.5 eV, 7.8 at 3.0 eV and 4.0 at 4.6 eV.", "Light of 589 nm lies above the direct gap, so the index there is the real part of a complex one, which we haven't tested and which can change fast with the wavelength. The mean index doesn't rise from 656 nm to 486, where it is 3.31 and 3.01, so it has no Abbe number.", "Sunlight (AM1.5G) offers 25.2 mA/cm² above the band gap of 1.61 eV, of which a film 500 nm thick on a mirror, with no reflection at its front, absorbs 18.1. With only the radiative loss of a perfect absorber with that gap, a film's efficiency would be 21.7%. That is as uncertain as the absorption near the edge.", "The shift exceeds the gap that it corrects, so the strength of the absorption near the edge is uncertain. Where that absorption is strong, the index is uncertain too, even at long wavelengths. In a magnet one shift for all transitions is crude, and those within an ion's own shell, which colour many such crystals, are missing.", "The remaining notes are on the crystal's structure and ground state.", "One compound that might be among its lowest competing phases, Cu₅Co₁₉O₃₂ (structure by analogy, space group R3m, with 56 atoms in its primitive cell), went uncalculated, so the energy above the hull may be too low.", "The crystal has moments on Cu, which has no U, and in our tests on such compounds the gap in r²SCAN+U was typically a third of HSE06's."]}, "run_times": {"this_property": ["HSE06 single point with band energies (28 atoms, 24 k-points, bands at 7 k-points, spin-polarised): 65 s on 16 vCPUs (AMD EPYC).", "r²SCAN+U single point with independent-particle optics (28 atoms, 288 k-points, 144-point k-mesh for the optics, 236 bands, k·p interpolation between the k-points, spin-polarised): 2.4 min on 16 vCPUs (AMD EPYC).", "r²SCAN+U single point with independent-particle optics (28 atoms, 288 k-points, 1 k-point for the optics, 55 empty bands, spin-polarised): 2.3 min on 16 vCPUs (AMD EPYC).", "Together these used 92 vCPU-minutes."]}}